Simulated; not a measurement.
{"material": "amorphous Ge₂₄Se₆₃S₇Te₆", "family": "infrared chalcogenide glasses", "design": {"base": "Se", "second": "Ge", "second_percent": 24, "third": "Te", "third_percent": 6, "fourth": "S", "fourth_percent": 7}, "nominal_atomic_percent": {"Ge": 24.0, "S": 7.0, "Se": 63.0, "Te": 6.0}, "method": "One cell of this glass, which learned potentials quenched from the melt and DFT then relaxed. One cell's values scatter about the glass's. The melts were cooled under a load, which was chosen to bring six trial glasses near their measured densities. So fast a quench leaves more disorder than a real glass has, and the composition may really crystallise or unmix. VASP then calculated the cells in r²SCAN+rVV10 at one k-point, without spin. A cell counts as relaxed if no force is over 0.15 eV/Å. A learned potential proposes how the ions follow a strain or a field, and directions in which it slides are pinned. That can leave one cell's modulus a fifth too high. The moduli are Voigt's averages, an upper bound. Neighbours are counted within 0.4 Å of the sum of their covalent radii but not across four-membered rings, and their means are over the atoms. The mean bond length averages each kind of bond's median. The formation energy is from the elements' crystals and molecules, whose runs had their own cutoff and k-meshes, with no correction. The electrons' responses are plain r²SCAN's. The spectrum is of independent electrons on a finer mesh, with the empty bands raised by HSE06's shift. Tauc's line is fitted where α is 100,000 to 400,000 per cm. The index is at 1550 nm, from that spectrum alone. The index leaves out the defects' absorption, below the Tauc gap or under 0.25 eV in r²SCAN. A nearly gapless cell's index can be a fifth from the others'.", "check_against_measurements": {"summary": "Against measurements on chalcogenide films and glasses, this method's mean error, and its root-mean-square error in a change, were: density 3% low and 4% (32 cases, and 1 with no value); Young's modulus 14% low and 20% (32 cases); index 7% high and 11% (18 cases); dielectric constant κ 4% high and 24% (8 cases, and 2 with no value); Tauc gap 22% low and 29% (27 cases). Over amorphous materials of all sorts, they were 1% high and 2% for 50 bond lengths, and 1% high and 13% for 53 coordination numbers. Between like materials the Tauc gap did no better than predicting no change. There were too few cases to judge dielectric constant κ. No formation energy or thermal conductivity was compared.", "properties": {"density": {"bar": "met", "least_change_taken_as_resolved": "10%"}, "Young's modulus": {"bar": "missed, with an error in a change of 20%, against a bar of 13% and 44% for predicting no change", "least_change_taken_as_resolved": "22%"}, "refractive index": {"bar": "missed, with an error in a change of 11%, against a bar of 3.5% and 22% for predicting no change", "least_change_taken_as_resolved": "13%"}, "mean bond length": {"bar": "missed, with an error in a change of 2.7% among films, against a bar of 2% and 22% for predicting no change", "least_change_taken_as_resolved": "4%"}, "mean coordination number": {"bar": "missed, with an error in a change of 13% (15% among films), against a bar of 10% and 69% for predicting no change", "least_change_taken_as_resolved": "17%"}}, "failed": {"Tauc gap, between like materials": "an error in a change of 29%, against a bar of 9% and 24% for predicting no change"}}, "atoms_in_the_cell": {"Ge": 24, "S": 7, "Se": 63, "Te": 6}, "density_g_per_cm3": 4.225, "youngs_modulus_gpa": 15.259, "mean_coordination": 2.5, "mean_bond_length_angstrom": 2.384, "formation_energy_ev_per_atom": -0.131, "bulk_modulus_gpa": 11.52, "shear_modulus_gpa": 5.964, "failures": [], "structure_from_the_learned_potential": {"cubic_cell_side_angstrom": 14.424, "positions_angstrom": {"Ge": [[5.262, 10.193, 14.309], [0.231, 13.038, 3.247], [5.331, 5.653, 7.625], [2.611, 8.114, 0.51], [10.544, 11.072, 7.336], [6.53, 2.382, 12.384], [8.612, 8.391, 13.916], [0.662, 7.104, 7.597], [11.322, 12.175, 10.562], [11.628, 0.594, 11.513], [4.795, 13.382, 6.615], [2.378, 0.567, 9.499], [7.788, 12.405, 5.18], [11.325, 3.743, 4.697], [8.966, 2.499, 9.688], [3.758, 7.771, 9.083], [0.692, 1.969, 11.54], [11.486, 6.964, 12.886], [12.412, 5.492, 1.836], [13.297, 9.1, 6.144], [6.064, 0.357, 9.671], [6.482, 5.021, 4.567], [6.407, 2.96, 1.453], [1.238, 13.544, 6.467]], "S": [[13.489, 3.562, 2.247], [5.327, 1.291, 2.486], [10.622, 13.227, 12.426], [11.397, 12.162, 2.283], [4.325, 11.658, 12.811], [6.331, 0.215, 11.876], [2.351, 0.469, 11.762]], "Se": [[10.069, 6.77, 10.98], [7.119, 3.761, 10.503], [3.121, 0.509, 6.03], [1.131, 0.825, 2.998], [10.891, 9.049, 13.845], [7.9, 6.562, 5.744], [9.495, 2.986, 6.027], [2.911, 9.025, 2.697], [7.857, 3.658, 3.2], [12.492, 13.311, 4.161], [11.047, 5.903, 3.745], [1.343, 4.165, 12.065], [12.114, 14.106, 9.393], [0.446, 1.938, 9.177], [1.645, 4.971, 7.19], [13.765, 0.338, 5.985], [5.023, 9.383, 10.193], [5.136, 6.476, 3.244], [8.423, 6.884, 1.331], [9.753, 9.085, 6.301], [8.215, 0.546, 8.673], [6.683, 10.49, 6.094], [13.042, 10.62, 11.033], [13.065, 3.6, 6.29], [11.111, 5.083, 14.287], [5.114, 3.843, 6.083], [9.865, 13.015, 6.146], [1.237, 9.513, 13.631], [14.084, 7.189, 1.828], [4.428, 14.423, 0.97], [9.58, 10.984, 9.511], [4.413, 3.206, 13.094], [7.874, 11.911, 2.826], [1.478, 8.153, 9.597], [13.661, 7.187, 12.011], [6.568, 14.403, 5.466], [9.577, 13.328, 2.006], [12.722, 7.221, 7.511], [7.652, 5.852, 8.009], [11.731, 2.342, 2.789], [12.592, 9.175, 3.888], [13.232, 12.332, 14.424], [8.014, 2.386, 14.231], [10.451, 3.568, 8.162], [7.584, 10.528, 13.937], [13.329, 1.406, 12.984], [12.914, 11.132, 7.314], [0.492, 4.607, 5.201], [5.382, 12.699, 8.852], [8.036, 6.865, 12.148], [5.02, 4.629, 0.463], [1.432, 11.767, 4.899], [4.124, 5.471, 9.639], [1.724, 12.823, 8.712], [10.332, 9.861, 4.156], [4.447, 11.224, 5.664], [1.589, 6.019, 0.964], [4.406, 7.692, 6.802], [10.333, 2.558, 11.608], [1.17, 8.638, 5.864], [4.343, 1.921, 9.122], [0.459, 11.499, 1.461], [4.737, 7.923, 13.894]], "Te": [[4.444, 11.015, 2.229], [2.013, 0.853, 0.662], [7.079, 8.139, 3.027], [13.776, 5.046, 10.676], [0.066, 12.382, 12.126], [2.859, 10.268, 11.56]]}}, "structure_relaxed_by_dft": {"cubic_cell_side_angstrom": 14.47, "positions_angstrom": {"Ge": [[5.264, 10.286, 14.394], [0.218, 12.992, 3.158], [5.33, 5.595, 7.726], [2.712, 8.053, 0.521], [10.673, 11.094, 7.356], [6.521, 2.402, 12.461], [8.561, 8.507, 14.082], [0.648, 7.134, 7.577], [11.478, 12.195, 10.561], [11.732, 0.614, 11.489], [4.854, 13.398, 6.651], [2.393, 0.558, 9.411], [7.906, 12.461, 5.327], [11.33, 3.833, 4.766], [8.976, 2.516, 9.75], [3.623, 7.605, 9.265], [0.74, 2.055, 11.485], [11.341, 6.955, 12.944], [12.475, 5.576, 1.9], [13.418, 9.19, 6.085], [6.056, 0.375, 9.701], [6.458, 5.083, 4.6], [6.44, 2.989, 1.482], [1.297, 13.545, 6.338]], "S": [[13.474, 3.589, 2.276], [5.355, 1.277, 2.467], [10.776, 13.267, 12.421], [11.418, 12.088, 2.231], [4.381, 11.756, 12.793], [6.277, 0.241, 11.92], [2.417, 0.561, 11.687]], "Se": [[9.798, 6.691, 11.157], [7.123, 3.776, 10.59], [3.191, 0.45, 5.94], [1.122, 0.705, 2.77], [10.843, 9.118, 13.811], [7.757, 6.705, 5.822], [9.486, 3.059, 6.091], [2.854, 9.091, 2.643], [7.871, 3.711, 3.253], [12.529, 13.265, 4.061], [11.171, 6.03, 3.855], [1.317, 4.285, 12.021], [12.242, 14.137, 9.379], [0.476, 1.967, 9.119], [1.632, 5.011, 7.176], [13.936, 0.349, 5.819], [4.845, 9.092, 10.648], [5.088, 6.474, 3.238], [8.533, 7.199, 1.611], [9.886, 9.141, 6.271], [8.204, 0.576, 8.716], [6.804, 10.556, 6.272], [13.273, 10.7, 11.018], [13.114, 3.568, 6.281], [11.057, 5.159, 14.465], [5.102, 3.856, 6.091], [9.964, 13.098, 6.286], [1.402, 9.262, 13.421], [14.224, 7.232, 1.913], [4.615, 14.351, 0.947], [9.755, 10.941, 9.552], [4.397, 3.151, 13.235], [7.937, 11.89, 2.992], [1.368, 8.098, 9.677], [13.408, 7.227, 11.823], [6.658, 14.455, 5.563], [9.582, 13.264, 2.032], [12.762, 7.306, 7.418], [7.666, 5.748, 8.013], [11.685, 2.433, 2.84], [12.728, 9.319, 3.825], [13.268, 12.375, 14.366], [8.032, 2.388, 14.291], [10.507, 3.539, 8.233], [7.581, 10.689, 14.098], [13.441, 1.483, 12.945], [13.045, 11.218, 7.264], [0.461, 4.626, 5.191], [5.377, 12.741, 8.926], [7.849, 6.884, 12.444], [5.015, 4.648, 0.506], [1.517, 11.747, 4.777], [4.042, 5.306, 9.705], [1.708, 12.861, 8.641], [10.454, 10.015, 4.126], [4.591, 11.236, 5.692], [1.666, 5.981, 1.041], [4.492, 7.742, 7.061], [10.386, 2.549, 11.647], [1.264, 8.728, 5.936], [4.363, 1.901, 9.008], [0.299, 11.389, 1.408], [4.916, 7.964, 14.091]], "Te": [[4.042, 11.272, 2.002], [2.132, 0.486, 0.483], [6.895, 8.302, 3.15], [13.728, 5.031, 10.646], [0.16, 12.527, 12.15], [2.839, 10.459, 11.543]]}}, "run_times": ["melt and quench on a learned NEP in LAMMPS, and an anneal on PET-MAD-S 1.6, 6 runs (100 atoms): 1,304 to 1,513 s each on 4 vCPUs (AMD EPYC).", "r²SCAN+rVV10 relaxation in VASP, 6 runs (100 atoms): 946 to 4,475 s each on 16 vCPUs (AMD EPYC, Intel Xeon).", "r²SCAN response to a field in VASP, 4 runs (100 atoms): 1,341 to 4,858 s each on 16 vCPUs (AMD EPYC, Intel Xeon).", "r²SCAN+rVV10 force constants in VASP, 4 runs (100 atoms): 846 to 1,056 s each on 16 vCPUs (AMD EPYC).", "r²SCAN+rVV10 elastic constants in VASP, 6 runs (100 atoms): 1,111 to 3,135 s each on 16 vCPUs (AMD EPYC).", "HSE06 levels in VASP, 4 runs (100 atoms): 227 to 371 s each on 16 vCPUs (AMD EPYC, Intel Xeon).", "r²SCAN optical spectrum in VASP, 4 runs (100 atoms): 799 to 1,051 s each on 16 vCPUs (AMD EPYC)."]}